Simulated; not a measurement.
{"formula": "BaIr0.75Rh0.25In2", "space_group": "Cmcm", "property": "random alloy", "of": {"alloy": "BaIr1-xRhxIn2", "x": 0.25}, "method": {"name": "r²SCAN on a special quasirandom cell of 64 atoms, at 0 K and without the entropy of mixing", "program": "The DFT code, and icet 4.0 for the arrangement", "known_error": "We have no test on such alloys, and in our tests on eight alloys of two metals, the mixing energy missed the measured or fitted one by 17 meV per atom on average, and by 48 in Cu–Au."}, "notes": ["Neither end member was found to have moments, and the cell was calculated without spin.", "The cell holds only 4 Rh atoms, so it is a rough stand-in for a random alloy.", "The formation energy is relative to bcc Ba, fcc Ir, fcc Rh and tetragonal In."], "structure": {"cell": {"a": 4.489, "b": 11.642, "c": 8.047}, "sites": [["Ba", "4c", 0, 0.0507, 0.25], [{"Ir": 0.75, "Rh": 0.25}, "4c", 0, 0.7827, 0.25], ["In", "8f", 0, 0.3323, 0.0558]], "relaxed_in": "r²SCAN", "starting_structure": "one between the relaxed BaIrIn2 and BaRhIn2, both begun in the structure of BaIrIn2, which is a measured one from the Crystallography Open Database"}, "values": {"mixing_energy_meV_per_atom": 0.3, "interaction_parameter_eV_per_shared_site": 0.007, "formation_energy_eV_per_atom": -0.525, "density_g_per_cm3": 8.48, "volume_Å3_per_atom": 26.29, "volume_above_vegards_law_percent": 0.1}, "ground_state": {"method": "r²SCAN", "program": "dft", "energy_above_hull_meV_per_atom": 9}, "notes_on_the_results": {"notes": ["Among measured and predicted phases the hull is of BaIrIn2 (Cmcm), BaIn2 (Imma), RhIn (Pm-3m) and BaIr2 (P4_332), and lies 9 meV per atom below the end members in this structure, from which the mixing energy is taken.", "The mixing energy takes the end members on their usual meshes, and would be 0.4 meV per atom with them on the cell's own k-points. In our tests on small cells of metals, the k-points left errors of up to 4 meV per atom in the mixing energy.", "The structure is the supercell's average, in BaIrIn2's symmetry, and the atoms lie up to 0.04 Å from its sites. A learned potential took the relaxation's first steps, and DFT finished it."]}, "run_times": {"this_property": ["r²SCAN single point, 7 runs (8 atoms): from 10 s (162 k-points, light settings) to 23 s (162 k-points, spin-polarised, light settings) on 4 vCPUs (AMD EPYC), summing to 1.8 min.", "r²SCAN single point, 4 runs (16 atoms, 96 k-points, spin-polarised, light settings): 9 to 14 s each on 16 vCPUs (AMD EPYC), summing to 45 s.", "r²SCAN relaxation, 2 runs (8 atoms): 11 s (240 k-points, 6 steps) and 11 s (480 k-points, 4 steps) on 16 vCPUs (AMD EPYC).", "r²SCAN single point with band energies (8 atoms, 240 k-points, bands at 172 k-points): 11 s on 16 vCPUs (AMD EPYC).", "r²SCAN single point with density of states (8 atoms, 96 k-points, 768-point k-mesh for the density of states): 20 s on 4 vCPUs (AMD EPYC).", "r²SCAN+SOC single point with density of states (8 atoms, 96 k-points, 768-point k-mesh for the density of states): 24 s on 16 vCPUs (AMD EPYC).", "The learned potential PET-MAD, first guess at the structure, which DFT may not use (8 atoms): 9 s on 4 vCPUs (AMD EPYC).", "r²SCAN single point, 9 runs (8 atoms): from 11 s (162 k-points, light settings) to 54 s (480 k-points) on 4 vCPUs (AMD EPYC), summing to 3.6 min.", "r²SCAN single point, 5 runs: from 10 s (16 atoms, 96 k-points, spin-polarised, light settings) to 3.3 min (64 atoms, 60 k-points) on 16 vCPUs (AMD EPYC), summing to 4.1 min.", "r²SCAN relaxation, 3 runs: from 10 s (8 atoms, 240 k-points, 6 steps) to 3.0 min (64 atoms, 3×3×3 k-mesh, 4 steps) on 16 vCPUs (AMD EPYC), summing to 3.4 min.", "r²SCAN single point with band energies (8 atoms, 240 k-points, bands at 172 k-points): 13 s on 16 vCPUs (AMD EPYC).", "The learned potential PET-MAD, relaxations of the shaken end members, with the choice of their supercell (64 atoms): 81 s on 4 vCPUs (AMD EPYC).", "icet and the learned potential PET-MAD, search for a special quasirandom structure, and its relaxation to start DFT from (64 atoms): 52 s on 4 vCPUs (AMD EPYC).", "Together these used 3.1 vCPU-hours.", "Of these, the runs added for a random alloy's supercell (methods run: r²SCAN, a learned potential) used 2.9 vCPU-hours.", "A calculation may also rest on runs that weren't added for it.", "Its runs, timed or not, include those on its pure end members."]}}